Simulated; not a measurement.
{"formula": "RbBe2VF8", "space_group": "R-3", "property": "orbital make-up of the electronic states", "method": {"name": "r²SCAN+U (U = 1 eV on V), with Löwdin's projections of the states", "program": "our DFT code", "known_error": "In our tests on eleven compounds of Cr to Ni, VASP's U, which acts on other orbitals than our DFT code's, gave the d states 1 to 9 points more of the valence edge, in one made the lowest empty state another band's, and moved the d states' centre up by up to 0.4 eV and the anion's p down by up to 0.6 in the five where those were compared, while another choice of orbitals often changes a share by 10 to 60% of itself."}, "notes": ["Our DFT code projects the states on free atoms' orbitals, made orthogonal by Löwdin's method, and our own script averages over energy, so counts and shares are approximate.", "A shell's centre is the mean energy of the middle 80% of its filled states, over all its element's atoms, and its marks are the means around their 10% and 90% points. Its count includes its share of the bonds, so a formally empty shell has one too.", "What a shell has below the lowest energy that is counted, as in the 2s bands of N, O and F, is left out, so its count can be short.", "Energies are from the valence-band top, and states are counted down to −12 eV, or −17 for Rb 4p. A shell may have gaps between its marks, so its centre is a mean and needn't be a level. Weight in a distant band can pull a mark far out, and the centre too.", "The U lowers the filled states of the shell that it acts on and raises the empty ones, so these figures depend on its size.", "The shares of the highest filled and the lowest empty state are means over any states that are degenerate with them. Those within 0.3 eV can differ, since a flatter band nearby can outweigh that state.", "The rest of the states lies in shells that aren't named, such as most elements' outer s, or in no orbital, as between the atoms. Most metals' empty p shells aren't projected on, so their neighbours' counts and shares take in part of that weight.", "These states are calculated without spin–orbit coupling, which would split Rb 4p.", "The remaining notes are on the crystal's structure and ground state.", "In our tests on five chlorides and bromides, the gap in r²SCAN with a U was up to 1.5 eV too narrow. We have tested no fluoride, whose gap may be several eV too narrow.", "r²SCAN+U can choose the wrong magnetic order, or give one to a crystal that really has none."], "caution": "The crystal's structure or ground state is in some doubt; see the notes after the results.", "structure": {"cell": {"a": 4.819, "c": 24.337}, "sites": [["Rb", "3a", 0, 0, 0], ["Be", "6c", 0, 0, 0.2374], ["V", "3b", 0, 0, 0.5], ["F", "6c", 0, 0, 0.2982], ["F", "18f", 0.0136, 0.3807, 0.8804]], "relaxed_in": "r²SCAN+U (U = 1 eV on V)", "starting_structure": "a calculated one from the Alexandria database"}, "values": {"filled_shells": {"Rb 4p": {"electrons_per_atom": 6.0, "centre_eV": -8.47, "lower_mark_eV": -8.6, "upper_mark_eV": -8.3}, "V 3d": {"electrons_per_atom": 2.9, "centre_eV": -2.19, "lower_mark_eV": -6.5, "upper_mark_eV": 0.0}, "F 2p": {"electrons_per_atom": 5.6, "centre_eV": -4.35, "lower_mark_eV": -6.5, "upper_mark_eV": -2.5}}, "shares_within_0.3_eV_of_the_valence_band_top_percent": {"V 3d": 82, "F 2p": 16, "the rest": 2}, "shares_within_0.3_eV_of_the_conduction_band_bottom_percent": {"V 3d": 88, "F 2p": 10, "the rest": 2}, "shares_of_the_highest_filled_state_percent": {"V 3d": 80, "F 2p": 19, "the rest": 1}, "shares_of_the_lowest_empty_state_percent": {"V 3d": 89, "F 2p": 9, "the rest": 2}, "other_spins_edge_below_the_valence_band_top_eV": 2.34, "other_spins_edge_above_the_conduction_band_bottom_eV": 1.28, "top_and_bottom_have_opposite_spins": false}, "ground_state": {"method": "r²SCAN+U", "program": "our DFT code", "energy_above_hull_meV_per_atom": 8, "magnetic_order": "ferromagnetic", "kind_of_order_is_decided_in_this_method": false}, "notes_on_the_results": {"notes": ["The highest energy at which Rb 4p holds most of the states is −8.34 eV, and the next band begins 1.15 eV above that.", "The remaining notes are on the crystal's structure and ground state.", "The magnetic order is undecided, since the lowest states are too close to rank with confidence.", "The electrons with a U may settle in several states, and this is the lowest that a search found in this cell."]}, "run_times": {"this_property": ["Our DFT code, r²SCAN+U single point with density of states (12 atoms, 6×6×6 k-mesh, 14×14×14 k-mesh for the density of states, spin-polarised): 66 s on 16 vCPUs (Intel Xeon)."]}}